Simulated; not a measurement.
{"formula": "KLaGeS4", "space_group": "P2_1", "property": "phonon spectrum", "method": {"name": "harmonic phonons by finite displacements in r²SCAN+rVV10", "program": "The DFT code for the forces and phonopy 4.13 for the interpolation, with our own scripts for the force constants and sums", "known_error": "In our tests of r²SCAN on insulators without moments, the highest optical frequency at Γ, without any longitudinal shift, was typically 1.3% from the measured one (91 crystals) and the entropy at 298 K 1.2% (62), with nine in ten within about 6 and 4%, but one soft polar mode was 30% too low."}, "notes": ["The force constants are from frozen waves at 8 distinct wavevectors, on a superlattice that is at least 13 Å across.", "The LO–TO splitting is from Born charges and ε∞ found by perturbation theory with r²SCAN.", "The optical frequencies at Γ are without the shift of the longitudinal modes.", "The sums over the modes are given whether or not the crystal survives to each temperature, and leave out anharmonicity and thermal expansion.", "An instability between the calculated wavevectors could be missed, as could a weak one to a uniform strain.", "The Debye temperature is that of a Debye spectrum with the same mean frequency, and can lie far from the usual one, which rests on the sound waves.", "The dispersion's lines are in the reciprocal axes of the conventional cell, and run from Γ up to the wave that doubles the primitive cell. A point with * is interpolated, which is least sure for the lowest branches, and can make a real mode imaginary. At ζ = 0 the longitudinal modes have their shift for that direction.", "Wavevectors q are in the reciprocal axes of the conventional cell.", "The remaining notes are on the crystal's structure and ground state.", "The gap in r²SCAN+rVV10 is typically 20 to 30% too narrow, by our tests."], "structure": {"cell": {"a": 6.664, "b": 6.704, "c": 8.609, "beta": 107.6}, "sites": [["K", "2a", 0.2311, 0, 0.4347], ["La", "2a", 0.2674, 0.0132, 0.9451], ["Ge", "2a", 0.2837, 0.4869, 0.1884], ["S", "2a", 0.0865, 0.4844, 0.3496], ["S", "2a", 0.0912, 0.4485, 0.9292], ["S", "2a", 0.481, 0.7438, 0.7661], ["S", "2a", 0.4853, 0.7549, 0.2217]], "relaxed_in": "r²SCAN+rVV10", "starting_structure": "a calculated one from the Materials Project"}, "values": {"has_imaginary_modes": false, "highest_frequency_cm-1": 441, "optical_frequencies_at_gamma_cm-1": [70, 72, 73, 74, 79, 82, 82, 88, 104, 105, 110, 114, 126, 127, 132, 140, 143, 146, 151, 170, 176, 187, 191, 199, 205, 223, 227, 241, 243, 258, 268, 371, 376, 383, 385, 394, 399, 419, 420], "highest_longitudinal_frequency_at_gamma_cm-1": 441, "frequencies_at_zone_boundary_cm-1": {"q = (0, 0, 1/2)": [24, 31, 47, 62, 64, 73, 81, 82, 83, 89, 94, 98, 102, 109, 116, 122, 130, 140, 140, 141, 149, 150, 173, 174, 189, 191, 199, 202, 223, 228, 242, 251, 259, 275, 371, 378, 383, 385, 394, 408, 422, 423], "q = (1/2, 0, 1/2)": [37, 38, 44, 50, 70, 76, 81, 84, 87, 90, 94, 101, 110, 110, 114, 120, 125, 129, 135, 136, 140, 164, 178, 186, 187, 191, 197, 203, 227, 232, 241, 250, 266, 275, 372, 375, 382, 384, 392, 398, 420, 441], "q = (1/2, 0, 0)": [40, 52, 57, 57, 69, 74, 76, 80, 85, 86, 94, 98, 109, 109, 113, 118, 122, 129, 136, 139, 143, 164, 174, 183, 188, 193, 197, 206, 224, 233, 235, 256, 269, 279, 372, 377, 381, 385, 393, 398, 428, 432], "q = (0, 1/2, 0)": [41, 41, 51, 51, 70, 70, 78, 78, 81, 81, 100, 100, 113, 113, 126, 126, 131, 131, 141, 141, 161, 161, 176, 176, 203, 203, 205, 205, 226, 226, 244, 244, 252, 252, 371, 371, 388, 388, 410, 410, 416, 416], "q = (0, 1/2, 1/2)": [44, 44, 54, 54, 71, 71, 81, 81, 85, 85, 100, 100, 111, 111, 124, 124, 132, 132, 141, 141, 161, 161, 175, 175, 204, 204, 207, 207, 225, 225, 243, 243, 251, 251, 371, 371, 388, 388, 407, 407, 418, 418], "q = (1/2, 1/2, 0)": [49, 49, 59, 59, 69, 69, 78, 78, 86, 86, 100, 100, 106, 106, 122, 122, 130, 130, 138, 138, 172, 172, 182, 182, 199, 199, 203, 203, 224, 224, 242, 242, 257, 257, 371, 371, 387, 387, 405, 405, 422, 422], "q = (1/2, 1/2, 1/2)": [54, 54, 60, 60, 67, 67, 74, 74, 88, 88, 102, 102, 108, 108, 117, 117, 131, 131, 138, 138, 172, 172, 182, 182, 200, 200, 204, 204, 224, 224, 241, 241, 257, 257, 370, 370, 387, 387, 404, 404, 423, 423]}, "dispersion_cm-1": {"(ζ, 0, 0)": {"ζ = 0": [0, 0, 0, 70, 72, 73, 74, 79, 82, 82, 88, 105, 105, 110, 115, 127, 127, 132, 143, 146, 148, 164, 170, 177, 187, 191, 200, 206, 223, 241, 242, 258, 258, 284, 371, 378, 383, 385, 394, 400, 420, 433], "ζ = 1/4*": [25, 31, 46, 65, 71, 73, 75, 79, 80, 86, 90, 99, 106, 113, 114, 119, 126, 134, 138, 141, 149, 158, 174, 180, 190, 191, 199, 206, 223, 235, 238, 258, 264, 282, 371, 378, 382, 385, 393, 399, 423, 433], "ζ = 1/2": [40, 52, 57, 57, 69, 74, 76, 80, 85, 86, 94, 98, 109, 109, 113, 118, 122, 129, 136, 139, 143, 164, 174, 183, 188, 193, 197, 206, 224, 233, 235, 256, 269, 279, 372, 377, 381, 385, 393, 398, 428, 432]}, "(0, ζ, 0)": {"ζ = 0": [0, 0, 0, 70, 73, 74, 78, 79, 82, 88, 98, 104, 105, 111, 114, 126, 127, 132, 140, 144, 146, 151, 170, 176, 188, 199, 205, 211, 227, 237, 242, 243, 259, 268, 371, 376, 385, 393, 399, 407, 419, 420], "ζ = 1/4*": [21, 27, 42, 67, 70, 72, 74, 80, 82, 82, 100, 103, 107, 118, 119, 125, 128, 132, 140, 144, 152, 158, 172, 176, 193, 200, 207, 210, 226, 234, 242, 243, 255, 261, 370, 374, 386, 391, 403, 409, 418, 418], "ζ = 1/2": [41, 41, 51, 51, 70, 70, 78, 78, 81, 81, 100, 100, 113, 113, 126, 126, 131, 131, 141, 141, 161, 161, 176, 176, 203, 203, 205, 205, 226, 226, 244, 244, 252, 252, 371, 371, 388, 388, 410, 410, 416, 416]}, "(0, 0, ζ)": {"ζ = 0": [0, 0, 0, 70, 72, 73, 74, 79, 82, 82, 88, 104, 105, 110, 115, 127, 127, 140, 143, 146, 151, 152, 170, 178, 187, 191, 199, 205, 223, 227, 241, 251, 258, 275, 371, 378, 383, 385, 394, 408, 420, 426], "ζ = 1/4*": [16, 20, 32, 66, 69, 75, 77, 79, 81, 88, 89, 102, 104, 109, 116, 125, 127, 140, 142, 144, 150, 151, 171, 176, 188, 191, 199, 204, 223, 228, 242, 251, 259, 275, 371, 378, 383, 385, 394, 408, 421, 425], "ζ = 1/2": [24, 31, 47, 62, 64, 73, 81, 82, 83, 89, 94, 98, 102, 109, 116, 122, 130, 140, 140, 141, 149, 150, 173, 174, 189, 191, 199, 202, 223, 228, 242, 251, 259, 275, 371, 378, 383, 385, 394, 408, 422, 423]}}, "density_of_states": {"bin_width_cm-1": 25, "percent_of_modes": [0, 5, 9, 13, 11, 10, 5, 8, 7, 6, 5, 0, 0, 0, 4, 8, 6, 1]}, "mean_frequency_cm-1": 189, "mean_frequency_by_element_cm-1": {"K": 98, "La": 105, "Ge": 215, "S": 227}, "debye_temperature_of_the_mean_frequency_K": 363, "widest_gap_cm-1": 85, "branch_groups": [{"branches": 28, "range_cm-1": [0, 211], "kinetic_energy_percent": {"S": 45, "K": 21, "La": 20, "Ge": 13}}, {"branches": 6, "range_cm-1": [221, 285], "kinetic_energy_percent": {"S": 88}}, {"branches": 8, "range_cm-1": [370, 441], "kinetic_energy_percent": {"S": 75, "Ge": 25}}], "zero_point_energy_meV_per_atom": 35.2, "vibrational_free_energy_meV_per_atom": {"50 K": 34, "100 K": 30, "200 K": 11, "298 K": -19, "600 K": -152, "1000 K": -388}, "vibrational_entropy_J_per_K_mol_atoms": {"50 K": 4.4, "100 K": 12.2, "200 K": 24.7, "298 K": 33.4, "600 K": 50.0, "1000 K": 62.6}, "isochoric_heat_capacity_J_per_K_mol_atoms": {"50 K": 7.7, "100 K": 14.8, "200 K": 20.8, "298 K": 22.8, "600 K": 24.4, "1000 K": 24.7}, "isochoric_specific_heat_at_298_K_J_per_g_K": 0.422, "mean_on_site_force_constant_N_per_m": {"K": 24, "La": 119, "Ge": 281, "S": 121}, "rms_displacement_along_one_axis_at_298_K_Å": {"K": 0.167, "La": 0.113, "Ge": 0.109, "S": 0.126}, "rms_displacement_along_one_axis_at_0_K_Å": {"K": 0.07, "La": 0.04, "Ge": 0.043, "S": 0.057}, "rms_displacement_by_axis_at_298_K_Å": {"K": {"a": 0.176, "b": 0.185, "c": 0.13}, "La": {"a": 0.103, "b": 0.121, "c": 0.112}, "Ge": {"a": 0.1, "b": 0.108, "c": 0.114}, "S": {"a": 0.12, "b": 0.136, "c": 0.12}}}, "ground_state": {"method": "r²SCAN+rVV10", "program": "dft", "energy_above_hull_meV_per_atom": 0, "magnetic_order": "none"}, "notes_on_the_results": {"notes": ["The zone's boundary is listed only where a wave doubles the cell. The softest mode there has 43% of its kinetic energy on La, 34% on S and 20% on Ge, and moves the atoms mostly along b."]}, "run_times": {"this_property": ["r²SCAN+rVV10 single point (14 atoms, 48 k-points): 33 s on 4 vCPUs (AMD EPYC).", "r²SCAN+rVV10 single point, 189 runs: from 7 s (14 atoms, 48 k-points) to 27 s (28 atoms, 24 k-points) on 16 vCPUs (AMD EPYC), summing to 51 min.", "r²SCAN DFPT permittivity and Born charges with their ground state (14 atoms, 48 k-points, further k-points of its own for the field's response): 25 s on 16 vCPUs (AMD EPYC).", "phonopy, phonon spectrum and thermal properties from given force constants (14 atoms): 3 s on 4 vCPUs (AMD EPYC).", "phonopy, phonon density of states from given force constants (14 atoms): 2 s on 4 vCPUs (AMD EPYC).", "phonopy, phonon dispersion from given force constants (14 atoms): 2 s on 4 vCPUs (AMD EPYC).", "Together these used 14 vCPU-hours."]}}